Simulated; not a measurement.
{"formula": "LaTmO3", "space_group": "Pnma", "property": "point defect", "of": {"defect": "La vacancy"}, "method": {"name": "r²SCAN supercell at one k-point, searched from several starting structures in PBEsol, corrected for its size, and set against HSE06's band edges", "program": "VASP 6.6.1, with our DFT code for the band edges and the permittivity, and pydefect 0.10.1 for the correction", "known_error": "This sort of defect wasn't checked systematically, but donors' levels deeper than 0.1 eV were 0.4 eV from measured ones on average, and anion vacancies' 0.6 eV, and localised holes were up to 0.8 eV too deep; formation energies were 0.5 eV off for Schottky and Frenkel pairs, nearly all in halides, and a like calculation of neutral oxygen vacancies was 0.8 eV off."}, "notes": ["Charges from +3 to −3 were calculated, in a supercell of 80 atoms whose images lie 11.7 Å apart. There, at one mean-value k-point, away from Γ, VASP relaxed 47 defect structures with PBEsol, and then, with r²SCAN, the best at each charge that the defect held. A relaxation stops, often at its first step in the second functional, once it is predicted to gain under 4 meV more in the first or 8 meV in the second, and that gain is counted. One that runs out of steps may have up to 50 meV left. The size correction (after Kumagai and Oba) uses a static permittivity of 27 to 38 by axis.", "Aligned by the mean electrostatic potential, HSE06's valence-band top lies 0.73 eV below r²SCAN's, and its conduction-band bottom 0.66 eV above r²SCAN's, whose gap is 5.07 eV with the supercell's settings. The 4f electrons of Tm are held in the core, so any band edge, level or trapping that they would bring is left out. Unless it is said below, a deep level stays put while those edges move, so its depth changes by that edge's shift.", "At a charge of −1 or above, the vacancy's holes can bond the anions around it in many ways. So further starting structures brought those anions together, or moved one towards the empty site. The most promising new structures, if any, were also relaxed in r²SCAN, and count where it finds them clearly lower. A still lower one isn't ruled out. Much of the conduction-band bottom lies on La, whose 4f levels r²SCAN misplaces, so the defect's levels are less sure than usual.", "The remaining notes are on the crystal's structure and ground state.", "Tm is calculated as trivalent, with its 4f electrons held in the core, so their moment and levels are left out. Its PAW file is pslibrary's, regenerated with an added f projector that was set by agreement with VASP.", "Tm's empty 4f level may really lie below the conduction band, and narrow the gap.", "The gap in r²SCAN is usually too narrow, unless a real 4f level lies inside it."], "caution": "Some of these results are doubtful; see the notes after them.", "structure": {"cell": {"a": 6.017, "b": 8.394, "c": 5.828}, "sites": [["La", "4c", 0.0487, 0.25, 0.4854], ["Tm", "4a", 0, 0, 0], ["O", "4c", 0.4485, 0.25, 0.6212], ["O", "8d", 0.196, 0.5645, 0.6944]], "relaxed_in": "r²SCAN", "starting_structure": "a calculated one from the Materials Project"}, "values": {"host_band_gap_eV": 6.45, "stable_charges": null, "transition_levels": [{"charges": "+3/+2", "above_valence_band_eV": null, "below_conduction_band_eV": null}, {"charges": "+2/+1", "above_valence_band_eV": null, "below_conduction_band_eV": null}, {"charges": "+1/-1", "above_valence_band_eV": 1.23, "below_conduction_band_eV": 5.22}, {"charges": "-1/-2", "above_valence_band_eV": null, "below_conduction_band_eV": null}, {"charges": "-2/-3", "above_valence_band_eV": 1.53, "below_conduction_band_eV": 4.92, "kind": "hole localised at the defect"}], "formation_energy_with_fermi_level_at_valence_band_top_eV": {"+3": 2.89, "+2": null, "+1": 3.46, "0": 5.39, "-1": 5.93, "-2": 7.25, "-3": 8.78}, "formation_energy_with_fermi_level_in_mid_gap_eV": -0.89, "growth_for_these_energies": {"favours_the_defect": "most", "chemical_potentials_from_elements_at_0_K_eV": {"La": -7.58}, "in_equilibrium_with": ["O₂ gas at 1000 K and 1 bar", "solid Tm₂O₃ from the Materials Project"]}, "opposite_growth": {"chemical_potentials_from_elements_at_0_K_eV": {"La": 0.0}, "in_equilibrium_with": ["elemental La"], "adds_to_formation_energy_eV": 7.58}, "unpaired_electrons": {"+3": 0, "+1": 0, "-1": 0, "-2": 1, "-3": 0}, "capture_of_a_carrier": {"charge_before": -2, "captures": "electron", "zero_phonon_line_eV": 4.92, "relaxation_energy_eV": 1.2, "mean_phonon_energy_meV": 42, "huang_rhys_factor": 28.5, "classical_barrier_to_nonradiative_capture_eV": 2.87, "emission_peak_if_radiative_eV": 3.71, "emission_width_at_300_K_eV": 0.65}}, "ground_state": {"method": "r²SCAN", "program": "our DFT code", "energy_above_hull_meV_per_atom": 0, "magnetic_order_without_4f_moments": "none"}, "notes_on_the_results": {"notes": ["The level (+2/+1) isn't settled: at a charge of +2, its electron might trap itself in so polar a crystal, and no distortion that would trap it was calculated. Whatever that state's energy, the charges +3 and +1 cross 0.29 eV above the valence-band top and 6.16 eV below the conduction-band bottom. The charge of +1 may not be stable at all, since the state at a charge of +2 may lie lower. The level (+1/−1) takes more than one electron at once (negative U), and there the charge 0 lies 0.70 eV higher. The level (−1/−2) isn't settled, since if the localised hole comes out too deep, it comes out too near the valence band. The crossing (−1/−3) doesn't depend on that, and lies 1.43 eV above the valence-band top. At the level (−2/−3) the hole is localised on a single O (one with 2 La and 2 Tm neighbours). Its energy is taken from the orbital that it empties, in the distorted cell with that orbital filled, since r²SCAN would spread it out, and moves with the valence-band top from r²SCAN to HSE06.", "At a charge of −3, its 6 nearest O (at first 2.37 to 2.77 Å away) move by 0.2 to 0.6 Å outwards. At a charge of −1, its 6 nearest O (at first 2.37 to 2.77 Å away) move by up to 0.7 Å outwards and 0.2 Å inwards, and two O have formed a bond of 1.53 Å. At a charge of +1, one O atom nearby moves 2.9 Å, into the empty site, and then has 2 O at 1.48 Å. At a charge of +3, one O atom nearby moves 2.9 Å, into the empty site, and then has 2 O at 1.48 Å, and 5 atoms have between them formed 3 O–O bonds of 1.48 to 1.52 Å. At a charge of −2 the defect has the localised hole. 76% of its orbital is on one O. The O's 2 bonds to Tm, of 2.13 Å, lengthen by 0.14 Å, and its 2 bonds to La, of 2.42 to 3.25 Å, change by between −0.22 and +0.29 Å. The O moves 0.26 Å relative to those neighbours.", "At a charge of −2 the defect can capture an electron from the conduction-band bottom, which frees 4.92 eV. The atoms then move, by 4.1 amu^½ Å in mass-weighted distance, and give 1.20 eV to phonons, so the emission peaks at 3.71 eV. Of that relaxation, 0.41 eV is the correction for the cell's size, mostly for the ions' polarisation beyond it. The motion and its forces are only those within the cell. By the forces that set off that motion, the phonons' mean energy is 42 meV, and so the Huang–Rhys factor is 28. That makes the band 0.53 eV wide at half its height in the cold, and 0.65 eV at 300 K. The two states' parabolas cross 2.9 eV up, which is the classical barrier to capture without light. Any error in HSE06's gap passes into these energies. Stiff modes rule the phonons' mean energy, so the Huang–Rhys factor is a lower bound. In our tests in GaN, this method's emission peaks were 0.15 to 0.9 eV too low.", "These further numbers aren't settled. A state at a charge of +2 isn't counted, since this method can't put a further, loosely held hole on the same footing as the trapped first one. If it is counted, then by r²SCAN's own states, at +3, +2, +1, 0, −1, −2 and −3, without the trapped one, (+3/+2) lies 0.22 eV inside the valence band, and (+2/+1) lies 0.79 eV above the valence-band top.", "There is only a bound on the energy at a charge of +2, so the levels on either side aren't settled. By this method a hole also traps itself in the perfect crystal, by 0.45 eV, so no more than the rest of its depth binds it to the defect.", "These numbers aren't settled, and are only for information. The charges that came out stable are +3, +1, −1, −2 and −3. With the Fermi level at the valence-band top, the formation energy came out at 9.11 eV or less at a charge of +2. A bound isn't a run's energy, but that of the next charge with a weakly bound carrier added. Counted from the valence-band top, the runs put the level (+3/+1) at 0.29 eV and the level (−1/−2) at 1.32 eV.", "O₂ is taken as no richer than at 1000 K and 1 bar, and all else is at 0 K. With the Fermi level less than 3.52 eV below the conduction-band bottom its energy is below zero, so it would form until it had pushed the Fermi level back.", "The size correction reaches 1.5 eV, so the energy at a charge of −3 is less sure. The charge −2 is stable by only 0.11 eV, which is within this method's error, so it may not be stable at all. Only the nearest neighbours are listed, so longer bonds may be left out. HSE06 often makes so wide a gap too narrow, by a few tenths of an eV or, in the widest, by over 2 eV, so levels may lie further from one edge or both than is given, and one just inside the true gap may be missed. The edges' error also passes into the formation energies of charged states, and of those with a shallow or localised carrier.", "The remaining notes are on the crystal's structure and ground state.", "Learned potentials relaxed some other structures of this formula and put them higher, and DFT didn't calculate them, so one may still be lower."]}, "run_times": {"this_property": ["Our DFT code, r²SCAN single point (20 atoms, 36 k-points): 16 s on 4 vCPUs (Intel Xeon Platinum 8259CL).", "Our DFT code, HSE06 single point with band energies (20 atoms, 24 k-points, bands at 2 k-points): 2.2 min on 16 vCPUs (Intel Xeon).", "Our DFT code, r²SCAN single point with band energies (20 atoms, 64 k-points, bands at 4 k-points): 24 s on 4 vCPUs (Intel Xeon 6975P-C).", "Our DFT code, r²SCAN DFPT Γ-point phonons, permittivity and Born charges with their ground state (20 atoms, 36 k-points, 144-point k-mesh for the field's response in a reduced basis): 3.9 min on 16 vCPUs (AMD EPYC).", "pydefect, finite-size charge corrections, 57 runs: 1 to 4 s each on 4 vCPUs, summing to 2.4 min.", "Its runs, timed or not, include those on the perfect crystal, and any on an element, but not those behind its hull of competing phases."]}}